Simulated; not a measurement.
{"formula": "PaFeH6", "space_group": "R-3m", "property": "relaxed structure and formation energy", "method": {"name": "r²SCAN", "program": "dft", "known_error": "On compounds of Pa to Cm in our tests, with or without rVV10, it missed over 50 measured formation enthalpies by 0.07 to 0.08 eV per atom and 147 volumes by 2.2% on average. Its competing phases and elements may have used any of our builds. Put on one zero, their energies agreed within 0.13 meV per atom in nine of ten, but about one magnetic run in fifty ended in another state."}, "notes": ["A learned potential took the relaxation's first steps, and DFT finished it. No distortion of lower symmetry was looked for, except any that an order of spins or orbitals brings, so the crystal may be unstable against one.", "The values with spin–orbit coupling rest on a further run, with no atom moved and the spins started along c. All the others leave it out. With Pa to Cm we haven't tested the coupling's effect on the formation energy against measurement, and it can differ much between functionals and between programs.", "The hull is built from a list of measured and predicted phases of these elements, in the same method. Most of those were relaxed by a learned potential and then loosely by DFT, which in a few left the potential's cell as it was.", "In our tests the cohesive energies of 22 transition metals missed by 0.4 eV per atom on average, and a compound carries its elements' errors in proportion.", "In our tests the cohesive energies of Th to Cm missed by up to 1 eV per atom.", "The formation energy leaves out zero-point energy, which matters with so much hydrogen.", "Our list of phases has no other structure of this formula, so none was compared.", "Few compounds of Pa have been made, so a missing competing phase is likelier than usual.", "A partly filled 5f shell has several states in r²SCAN, and a calculation can end in one that is up to 0.1 eV per atom above the lowest, with another gap and another ranking of the magnetic orders.", "The moments on protactinium are the spins alone, without the orbital moment, which opposes the spin and is usually as large or larger. The real moments on protactinium, and their order, may be quite different, or they may vanish.", "Protactinium has no stable isotope, so this crystal is radioactive.", "Its gap is called direct or indirect in the zone of the magnetic cell, which is twice as large as the crystal's primitive cell and folds its bands. r²SCAN puts the filled 5f levels of protactinium too high and the empty ones too low, so the real gap may be much wider than r²SCAN's.", "With spin–orbit coupling a gap in r²SCAN is usually too narrow, so it needn't be nearer the real one than the gap without.", "r²SCAN can choose the wrong magnetic order, or give one to a crystal that really has none."], "values": {"formation_energy_eV_per_atom": -0.288, "energy_above_hull_meV_per_atom": 0, "cohesive_energy_eV_per_atom": 3.42, "band_gap_eV": 0.58, "gap_is_direct": false, "least_direct_gap_eV": 0.65, "density_g_per_cm3": 8.31, "volume_Å3_per_atom": 7.32, "magnetic_order": "antiferromagnetic", "kind_of_order_is_decided_in_this_method": true, "net_moment_μB_per_formula_unit": 0.0, "formation_energy_with_spin_orbit_eV_per_atom": -0.286, "band_gap_with_spin_orbit_eV": 0.46, "dimensions_of_bonding": 3, "is_polar": false, "nearest_neighbours_Å": {"Fe–H": 1.55, "Pa–H": 2.38}, "neighbours": {"Pa": "18 H (12 at 2.38 and 6 at 2.89 Å) and 6 Fe at 3.08 Å", "Fe": "6 H at 1.55 Å and 6 Pa at 3.08 Å [FeH₆ octahedron, angles 86 to 94°]", "H": "1 Fe at 1.55 Å and 3 Pa (2 at 2.38 and 1 at 2.89 Å)"}, "lowest_mixture_of_other_formulas": [{"formula": "Pa4H15", "space_group": "I-43d", "share_of_atoms": 0.594, "formation_energy_eV_per_atom": -0.402, "structure_is_by_analogy": true}, {"formula": "H2", "share_of_atoms": 0.281}, {"formula": "Fe", "share_of_atoms": 0.125}], "energy_above_that_mixture_meV_per_atom": -49}, "structure": {"cell": {"a": 4.322, "c": 10.861}, "sites": [["Pa", "3a", 0, 0, 0], ["Fe", "3b", 0, 0, 0.5], ["H", "18h", 0.1585, 0.8415, 0.2428]], "relaxed_in": "r²SCAN", "before_relaxation": {"source": "a guess, made by putting other elements into another crystal's structure, and relaxing or resizing it with learned potentials", "space_group": "R-3m", "cell": {"a": 4.338, "c": 10.89}, "sites": [["Pa", "3a", 0, 0, 0], ["Fe", "3b", 0, 0, 0.5], ["H", "18h", 0.1595, 0.8405, 0.2423]]}}, "notes_on_the_results": {"notes": ["Through its 18 H, Pa shares faces with 6 Pa and 6 Fe, and edges with 6 Pa. Through its 6 H, Fe shares faces with 6 Pa.", "The formation energy is relative to tetragonal Pa, ferromagnetic bcc Fe and H₂ molecules.", "The relaxed crystal is itself among the listed phases, one built by analogy with a form of UFeH₆.", "Spin–orbit coupling changes the gap by at most a third, and on average narrows the direct gaps by under a third of the least one, so the bands are taken not to be inverted by it."]}, "run_times": {"relaxation_and_ground_state": ["The learned potential PET-OMat, first guess at the structure, which DFT may not use (8 atoms): 11 s on 4 vCPUs (Intel Xeon).", "r²SCAN single point, 8 runs: from 5 s (8 atoms, 6×6×6 k-mesh, light settings) to 18 s (16 atoms, 108 k-points, spin-polarised, light settings) on 4 vCPUs (Intel Xeon), summing to 91 s.", "r²SCAN single point (16 atoms, 392 k-points, spin-polarised): 4 s on 16 vCPUs (AMD EPYC).", "r²SCAN relaxation (8 atoms, 7×7×7 k-mesh, spin-polarised, 7 steps): 18 s on 4 vCPUs (Intel Xeon).", "r²SCAN single point with band energies, 2 runs (16 atoms, 392 k-points, spin-polarised): 13 s (bands at 43 k-points) and 21 s (bands at 313 k-points) on 16 vCPUs (Intel Xeon).", "r²SCAN single point with band energies (16 atoms, 96 k-points, bands at 13 k-points, spin-polarised): 17 s on 4 vCPUs (Intel Xeon).", "r²SCAN+SOC single point with band energies, 2 runs (16 atoms, 96 k-points): 20 s (bands at 13 k-points) and 23 s (with a search for the band edges over many further k-points) on 16 vCPUs (Intel Xeon).", "Together these used 31 vCPU-minutes."]}}